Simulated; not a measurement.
{"formula": "HfTi2Ni3PdAs4", "space_group": "Pm", "property": "Seebeck coefficient against doping and temperature", "of": {"carriers": "holes"}, "method": {"name": "Boltzmann equation at a constant relaxation time, on HSE06's bands with spin–orbit coupling, as our own script fitted them to its levels and r²SCAN's", "program": "The DFT code and BoltzTraP2 26.3.1", "known_error": "In our tests on five undoped semimetals at 300 K, it had the wrong sign in two, and missed the measured coefficients by 8 to 79 μV/K, while it gave another, Fe₂VAl, a false gap of about 1 eV. In later tests with the DFT code on ScAs and WSi₂, whose bands overlap by over 1 eV, it had the right signs, and missed their small coefficients by up to 7 μV/K. Our only test on a doped crystal whose bands overlap by over 0.1 eV in r²SCAN was Cu₃SbSe₄, which is really a semiconductor, and there it missed measured coefficients by up to 370 μV/K."}, "notes": ["BoltzTraP2 interpolated the bands from 642 k-points that symmetry leaves distinct, and misses further points near the edges by about 3 meV.", "Each mass is that of one parabolic band with as many holes and the same conductivity or Seebeck coefficient. Those are of the holes alone, and count the undoped crystal's own among them.", "The values without an axis are for grains of all orientations side by side. In so low a symmetry the axes are the conductivity's principal ones, which are found anew at each doping and temperature.", "While one sign of carrier conducts, the coefficient depends on how the relaxation time changes with energy, and not on its length. The second set of values has scattering in proportion to the density of states, which in doped crystals missed measurements by more, nearly always falling short, and sometimes had the wrong sign. Among undoped semimetals it had the measured sign in CoSi, NbP, NbAs, TaAs and ScAs, but on r²SCAN's bands not in Fe₂VAl.", "Doping only moves the Fermi level in the static crystal's bands, which is crude at 10²¹ per cm³. Phonon drag and polarons are left out, and whether the crystal can be so doped or so heated isn't calculated."], "caution": "Some of these results are doubtful; see the notes after them.", "structure": {"cell": {"a": 6.318, "b": 3.748, "c": 7.221, "beta": 90.35}, "sites": [["Hf", "1a", 0, 0, 0], ["Ti", "1b", 0.0697, 0.5, 0.3839], ["Ti", "1b", 0.5541, 0.5, 0.5006], ["Ni", "1a", 0.3763, 0, 0.2559], ["Ni", "1a", 0.9141, 0, 0.6321], ["Ni", "1b", 0.1593, 0.5, 0.7481], ["Pd", "1b", 0.6764, 0.5, 0.1197], ["As", "1a", 0.2887, 0, 0.582], ["As", "1a", 0.7786, 0, 0.3329], ["As", "1b", 0.2882, 0.5, 0.0682], ["As", "1b", 0.7701, 0.5, 0.7886]], "relaxed_in": "r²SCAN", "starting_structure": "a calculated one from the Open Quantum Materials Database"}, "values": {"net_doping_per_cm3": [1e+18, 1e+19, 1e+20, 1e+21], "seebeck_coefficient_microvolt_per_K": {"300 K": [-13, -12, -7, 33], "600 K": [-14, -13, -3, 47], "900 K": [-9, -8, 0, 45]}, "seebeck_coefficient_with_scattering_by_density_of_states_microvolt_per_K": {"300 K": [4, 4, -3, 6], "600 K": [8, 8, 4, 10], "900 K": [15, 15, 13, 12]}, "seebeck_coefficient_by_axis_microvolt_per_K": {"best conducting": {"300 K": [-10, -10, -6, 42], "600 K": [3, 4, 14, 59], "900 K": [23, 24, 31, 60]}, "second": {"300 K": [-25, -24, -4, 23], "600 K": [-49, -47, -33, 35], "900 K": [-59, -58, -49, 31]}, "third": {"300 K": [-5, -5, -12, -2], "600 K": [-24, -24, -19, -11], "900 K": [-43, -43, -39, -29]}}, "conductivity_over_relaxation_time_1e18_per_ohm_m_s": {"300 K": [18, 18, 17, 31], "600 K": [20, 20, 19, 30], "900 K": [23, 23, 23, 30]}, "conductivity_over_relaxation_time_by_axis_1e18_per_ohm_m_s": {"best conducting": {"300 K": [31, 31, 30, 65], "600 K": [34, 34, 34, 62], "900 K": [40, 40, 41, 62]}, "second": {"300 K": [12, 12, 12, 17], "600 K": [15, 15, 14, 17], "900 K": [17, 17, 17, 18]}, "third": {"300 K": [9.6, 9.6, 9.3, 10], "600 K": [10, 10, 10, 9.4], "900 K": [11, 11, 11, 9.4]}}, "undoped_seebeck_coefficient_microvolt_per_K": {"300 K": -13, "600 K": -14, "900 K": -9}, "undoped_seebeck_coefficient_with_scattering_by_density_of_states_microvolt_per_K": {"300 K": 4, "600 K": 9, "900 K": 15}, "undoped_seebeck_coefficient_by_axis_microvolt_per_K": {"best conducting": {"300 K": -10, "600 K": 3, "900 K": 23}, "second": {"300 K": -26, "600 K": -49, "900 K": -59}, "third": {"300 K": -5, "600 K": -24, "900 K": -43}}, "undoped_conductivity_over_relaxation_time_1e18_per_ohm_m_s": {"300 K": 18, "600 K": 20, "900 K": 23}, "undoped_conductivity_over_relaxation_time_by_axis_1e18_per_ohm_m_s": {"best conducting": {"300 K": 31, "600 K": 34, "900 K": 40}, "second": {"300 K": 12, "600 K": 15, "900 K": 17}, "third": {"300 K": 9.6, "600 K": 10, "900 K": 11}}, "undoped_carriers_of_each_sign_per_cm3": {"300 K": 1.3e+20, "600 K": 2e+20, "900 K": 3.4e+20}, "fermi_level_below_the_valence_band_top_eV": {"300 K": [0.14, 0.14, 0.16, 0.35], "600 K": [0.15, 0.15, 0.17, 0.34], "900 K": [0.16, 0.16, 0.18, 0.33]}, "conductivity_mass_in_electron_masses": {"300 K": [0.53, 0.53, 0.56, 0.92], "600 K": [0.64, 0.64, 0.66, 0.98], "900 K": [0.8, 0.8, 0.82, 1.1]}, "seebeck_mass_in_electron_masses": {"300 K": [0.71, 0.72, 0.73, 1.1], "600 K": [0.81, 0.81, 0.83, 0.97], "900 K": [0.88, 0.88, 0.89, 0.87]}, "highest_power_factor_over_relaxation_time_1e10_W_per_m_K2_s": {"300 K": 3.5, "600 K": 6.6, "900 K": 6.0}, "doping_at_that_power_factor_per_cm3": {"300 K": 9e+20, "600 K": 1e+21, "900 K": 1e+21}, "seebeck_coefficient_at_that_power_factor_microvolt_per_K": {"300 K": 36, "600 K": 47, "900 K": 45}, "overlap_of_these_bands_eV": 0.26}, "ground_state": {"method": "r²SCAN", "program": "dft", "energy_above_hull_meV_per_atom": 12, "magnetic_order": "none"}, "notes_on_the_results": {"notes": ["The bands are r²SCAN's, corrected by a fit to HSE06's own levels at 57 k-points. Near the edges the fit misses a point that is left out of it by about 17 meV, on average.", "The bands have an overlap of 0.26 eV, against an overlap of 0.20 eV in r²SCAN with spin–orbit coupling. A narrow gap or an overlap can change much with the method, and these results with it.", "Within 0.3 eV of their top, the valence bands have maxima at a point near k = (0.43, 0, −0.08) (2 valleys). Here k is in the reciprocal axes of the conventional cell. Valleys with a barrier of under 15 meV between them count as one.", "If the real crystal has a gap, even HSE06 may leave it too narrow or closed, since the structure was relaxed without one, which can move the bonds that set it.", "The undoped crystal's own electrons and holes change the coefficient by 10 μV/K or more up to 10²⁰ per cm³ at 300 K, up to 10²¹ at 600 K and up to 10²¹ at 900 K, and the second set's often at heavier doping and lower temperature too. Those values, of which some even have their sign reversed, hang on the overlap, and on giving electrons and holes the same relaxation time.", "The undoped values hang on the overlap, and the coefficient above all on the assumption that electrons and holes have the same relaxation time. At 300, 600 and 900 K the two sets disagree even in its sign, so the bands alone don't settle it.", "The highest power factor is sought among the dopings of 10¹⁷ to 10²¹ per cm³ that give the coefficient the carriers' own sign, and leave the Fermi level within 0.5 eV of the overlap. At 900 K it is still rising at one of those limits. At 300, 600 and 900 K its coefficient is under 100 μV/K in size, so the carriers' own conduction of heat would leave a poor thermoelectric."]}, "run_times": {"this_property": ["r²SCAN+SOC single point with band energies, 14 runs (11 atoms, 288 k-points): from 64 s (bands at 68 k-points) to 2.8 min (bands at 70 k-points) on 16 vCPUs, summing to 29 min.", "Gaussian-process model of a hybrid's correction to the bands, 4 runs: 4 to 7 s each on 4 vCPUs (Intel Xeon), summing to 20 s.", "HSE06+SOC single point with band energies, 7 runs (11 atoms, 45 k-points, bands at 6 k-points, light settings): 95 s to 4.8 min each on 32 vCPUs, summing to 22 min.", "BoltzTraP2, band interpolation and Boltzmann transport (11 atoms, 20 bands, 642 irreducible k-points): 38 s on 4 vCPUs (Intel Xeon).", "BoltzTraP2, band interpolation and search for valleys (11 atoms, 20 bands, 642 irreducible k-points): 25 s on 4 vCPUs (Intel Xeon).", "Together these used 20 vCPU-hours."]}}